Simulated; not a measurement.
{"formula": "Cu2AuF6", "space_group": "P-1", "property": "magnetic moments under pressure", "method": {"name": "r²SCAN, from cells of slightly less and more volume with the shape and atoms relaxed, at 0 K", "program": "dft", "known_error": "In our tests of r²SCAN on three strongly magnetic metals, the net moment's fall with pressure was within 12% of the measured one in two of them, but three times too small in YFe₂, and in 29 crystals whose d ln m/d ln V was 1 or more, another meta-GGA found no magnetic order in half, and typically differed by a factor of two in the rest."}, "notes": ["The values leave out spin–orbit coupling.", "The remaining notes are on the crystal's structure and ground state.", "Without a U, r²SCAN can turn an insulating oxide or halide with moments into a metal.", "r²SCAN can give a metal moments that are too large, or that the real one lacks, and can choose the wrong order."], "caution": "The crystal's structure or ground state is in some doubt; see the notes after the results.", "structure": {"cell": {"a": 3.985, "b": 7.517, "c": 8.804, "alpha": 70.81, "beta": 78.45, "gamma": 81}, "sites": [["Cu", "2i", 0.0535, 0.0484, 0.2673], ["Cu", "2i", 0.4195, 0.2482, 0.4243], ["Au", "2i", 0.1807, 0.33, 0.8271], ["F", "2i", 0.0588, 0.7991, 0.5807], ["F", "2i", 0.1083, 0.2818, 0.0671], ["F", "2i", 0.1327, 0.8718, 0.1486], ["F", "2i", 0.2631, 0.3716, 0.5856], ["F", "2i", 0.4645, 0.9642, 0.682], ["F", "2i", 0.4966, 0.4736, 0.2176]], "relaxed_in": "r²SCAN", "starting_structure": "a calculated one from the Alexandria database"}, "values": {"log_moment_slope_with_log_volume": null, "hydrostatic_bulk_modulus_GPa": null}, "ground_state": {"method": "r²SCAN", "program": "dft", "energy_above_hull_meV_per_atom": 139, "magnetic_order": "ferromagnetic", "kind_of_order_is_decided_in_this_method": false}, "notes_on_the_results": {"notes": ["Under pressure the cell has a strain that costs next to nothing, so no slope is given.", "The remaining notes are on the crystal's structure and ground state.", "The crystal's relaxation moved far from the starting structure.", "The crystal's relaxation began in space group C2/c with 18 atoms in the primitive cell, and didn't keep that symmetry.", "The magnetic order is undecided, since an order that lay near or below parallel spins in rougher runs has no final run on this structure."]}, "run_times": {"this_property": ["r²SCAN relaxation in a fixed cell, 7 runs (18 atoms, 420 k-points, spin-polarised): from 5.4 min (4 steps) to 16 min (8 steps) on 16 vCPUs (Intel Xeon), summing to 64 min."]}}